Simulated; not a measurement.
{"formula": "Zr(SeO3)2", "space_group": "P-3m1", "property": "spin–orbit splittings at the band edges", "method": {"name": "r²SCAN with spin–orbit coupling", "program": "dft", "known_error": "In our tests on 11 semiconductors with no atom heavier than tellurium, r²SCAN's split-off energies were typically 5% under the measured ones (in Carrier and Wei, arXiv:cond-mat/0403409), while its gaps are usually too narrow, and its spin splittings have had only one test against measurement (Sakano et al., arXiv:1205.3005)."}, "notes": ["The bands, and so the gap, were made self-consistent with spin–orbit coupling, with no atom moved.", "The crystal has an inversion, which with time reversal keeps every level twofold, so no band's spins are split.", "The remaining notes are on the crystal's structure and ground state.", "The gap in r²SCAN+rVV10 is typically 20 to 30% too narrow, by our tests."], "values": {"r²SCAN_gap_without_the_coupling_eV": 4.44, "r²SCAN_gap_with_the_coupling_eV": 4.37, "valence_top_at": "A", "conduction_bottom_at": "Γ", "valence_spin_splitting_meV": 0, "valence_spin_splitting_coefficient_α_eV_Å": 0, "conduction_spin_splitting_meV": 0, "conduction_spin_splitting_coefficient_α_eV_Å": 0}, "structure": {"cell": {"a": 5.553, "c": 5.243}, "sites": [["Zr", "1a", 0, 0, 0], ["Se", "2d", "1/3", "2/3", 0.3681], ["O", "6i", 0.176, 0.824, 0.2264]], "relaxed_in": "r²SCAN+rVV10", "starting_structure": "a calculated one from the Alexandria database"}, "ground_state": {"method": "r²SCAN+rVV10", "program": "dft", "energy_above_hull_meV_per_atom": 42, "magnetic_order": "none"}, "notes_on_the_results": {"notes": ["Without the coupling, neither edge is a threefold level that lies clear of the other bands, so no split-off energy is given.", "The remaining notes are on the crystal's structure and ground state.", "The crystal lies 42 meV per atom above another structure of this formula, one built by analogy with a form of TiSe₂O₆, in space group P2_1/c."]}, "run_times": {"this_property": ["r²SCAN single point, 2 runs (9 atoms): 6 s (80 k-points) and 8 s (336 k-points) on 4 vCPUs (AMD EPYC).", "r²SCAN single point with band energies, 2 runs (9 atoms, 80 k-points): 6 s (bands at 6 k-points) and 11 s (bands at 75 k-points) on 4 vCPUs (AMD EPYC).", "r²SCAN+SOC single point with band energies (9 atoms, 80 k-points, with a search for the band edges over many further k-points): 10 s on 16 vCPUs (AMD EPYC).", "Together these used 4.7 vCPU-minutes."]}}